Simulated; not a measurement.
{"formula": "EuCN2", "space_group": "Pnma", "property": "refractive index and optical absorption", "method": {"name": "r²SCAN by independent particles, moved to HSE06's gap, without excitons, local fields, phonons or spin–orbit coupling", "program": "dft", "known_error": "We have no test on magnets, and in our tests on 54 other crystals with direct gaps over 1.2 eV, it missed the refractive index measured below the gap by 3% on average."}, "notes": ["The onsets share the error of HSE06's gap. In our tests on three rock-salt chalcogenides of divalent europium, HSE06's gap was 1 to 1.5 eV narrower than the measured one, and we have no test on its other compounds.", "The remaining notes are on the crystal's structure and ground state.", "r²SCAN can make the volume of a compound of divalent Eu 5% too small.", "r²SCAN puts europium's filled 4f states too high, so the real gap may be much wider than r²SCAN's.", "r²SCAN can choose the wrong magnetic order, or give one to a crystal that really has none."], "caution": "Some of these results are doubtful; see the notes after them.", "structure": {"cell": {"a": 12.236, "b": 3.892, "c": 5.397}, "sites": [["Eu", "4c", 0.1319, 0.25, 0.1108], ["C", "4c", 0.3783, 0.25, 0.1125], ["N", "4c", 0.3291, 0.25, 0.9128], ["N", "4c", 0.4245, 0.25, 0.3151]], "relaxed_in": "r²SCAN", "starting_structure": "a calculated one from the Materials Project"}, "values": {"refractive_index_at_long_wavelengths": 2.07, "electronic_permittivity": 4.28, "refractive_index_at_589_nm": 2.24, "refractive_index_at_589_nm_by_polarisation": {"along a": 2.18, "along b": 2.09, "along c": 2.43}, "birefringence_at_long_wavelengths": 0.336, "birefringence_at_589_nm": 0.34, "abbe_number": null, "onset_of_direct_absorption_at_1_per_μm_eV": 2.65, "onset_above_band_gap_eV": 0.32, "onset_of_direct_absorption_at_10_per_μm_eV": 2.87, "direct_absorption_at_589_nm_per_μm": 0, "efficiency_of_an_ideal_solar_cell_0.5_μm_thick_by_direct_absorption_percent": 8.7}, "ground_state": {"method": "r²SCAN", "program": "dft", "energy_above_hull_meV_per_atom": 0, "magnetic_order": "ferromagnetic"}, "notes_on_the_results": {"notes": ["Every transition is moved up by 1.89 eV, which makes the least direct gap 2.50 eV, as in HSE06. The band gap in HSE06 is 2.33 eV, and without phonons nothing is absorbed between the two.", "The transition across r²SCAN's least direct gap, at Γ, is forbidden or nearly so: its Kane energy 2|p|²/m is under 0.01 eV. No transition at that point up to 3.0 eV higher has a mean Kane energy of 1 eV.", "The polarisations' onsets lie close together: their spread, from where one reaches 1 per μm to where all do, is 0.03 eV.", "Up to 10 eV, the mean ε₂, smoothed by 0.1 eV, has peaks of 4.9 at 3.4 eV and 4.6 at 7.7 eV.", "The mean index rises by 0.2570 from 656 to 486 nm, for an Abbe number of 4.8, which doesn't count, since the crystal absorbs at or near those wavelengths.", "Sunlight (AM1.5G) offers 8.4 mA/cm² above the band gap of 2.33 eV, of which a film 500 nm thick on a mirror, with no reflection at its front, absorbs 4.7 by direct transitions. With only the radiative loss of a perfect absorber with that gap, a film's efficiency would be 8.7%. That is as uncertain as the absorption near the edge.", "The shift exceeds the gap that it corrects, so the strength of the absorption near the edge is uncertain. Where that absorption is strong, the index is uncertain too, even at long wavelengths. In a magnet one shift for all transitions is crude, and those within an ion's own shell, which colour many such crystals, are missing. Local fields, which are strong in a molecule or a molecular ion, would lower the index most along its bonds, and can halve the birefringence. r²SCAN misplaces the f levels of Eu, so the transitions from or to them are unreliable."]}, "run_times": {"this_property": ["HSE06 single point with band energies (16 atoms, 24 k-points, bands at 4 k-points, spin-polarised): 35 s on 16 vCPUs (AMD EPYC).", "r²SCAN single point with independent-particle optics (16 atoms, 140 k-points, 70-point k-mesh for the optics, 177 bands, k·p interpolation between the k-points, spin-polarised): 87 s on 16 vCPUs (Intel Xeon).", "r²SCAN single point with independent-particle optics (16 atoms, 140 k-points, 1 k-point for the optics, 70 empty bands, spin-polarised): 57 s on 16 vCPUs (Intel Xeon).", "Together these used 48 vCPU-minutes."]}}